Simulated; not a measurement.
{"formula": "Li3HoSb2", "space_group": "P-3m1", "property": "point defect", "of": {"defect": "Li vacancy", "site": ["Li", "1a", 0, 0, 0]}, "method": {"name": "HSE06 supercell at one k-point, with the atoms held where r²SCAN left them after a search in PBEsol, and corrected for its size", "program": "VASP 6.6.1, with our DFT code for the band gap and the permittivities, and pydefect 0.10.1 for the correction", "known_error": "This sort of defect wasn't checked systematically, but donors' levels deeper than 0.1 eV were 0.3 eV from measured ones on average, and anion vacancies' 0.5 eV; those tests had no host whose gap r²SCAN closes."}, "notes": ["A shallow level's depth isn't the hybrid's own, since the model takes its mass and permittivity from the study in r²SCAN.", "The remaining notes are on the crystal's structure and ground state.", "Ho is calculated as trivalent, with its 4f electrons held in the core, so their moment and levels are left out. Its PAW file is pslibrary's, regenerated with an added f projector that was set by agreement with VASP.", "The ground state's values with spin–orbit coupling are our DFT code's without it, plus the changes that VASP finds in r²SCAN, since our DFT code can't add it with our PAW files that hold 4f electrons in the core."], "caution": "Some of these results are doubtful; see the notes after them.", "values": {"host_band_gap_eV": 0.14, "stable_charges": [0, -1], "transition_levels": [{"charges": "0/-1", "above_valence_band_eV": 0.0, "below_conduction_band_eV": 0.14, "kind": "shallow acceptor"}]}, "structure": {"cell": {"a": 4.519, "c": 7.15}, "sites": [["Li", "1a", 0, 0, 0], ["Li", "2d", "1/3", "2/3", 0.1478], ["Ho", "1b", 0, 0, 0.5], ["Sb", "2d", "1/3", "2/3", 0.7469]], "relaxed_in": "r²SCAN", "starting_structure": "a calculated one from the Materials Project"}, "ground_state": {"method": "r²SCAN", "program": "our DFT code", "energy_above_hull_meV_per_atom": 0, "magnetic_order_without_4f_moments": "none"}, "notes_on_the_results": {"notes": ["Charges from +1 to −1 were calculated, in a supercell of 54 atoms whose images lie 10.6 Å apart. There, at one mean-value k-point, away from Γ, VASP relaxed nine defect structures with PBEsol, and then, with r²SCAN, the best at each charge that the defect held. A relaxation stops, often at its first step in the second functional, once it is predicted to gain under 4 meV more in the first or 8 meV in the second, and that gain is counted. One that runs out of steps may have up to 50 meV left. The size correction (after Kumagai and Oba) uses a static permittivity of 24 to 27 by axis, from our DFT code's perturbation theory with r²SCAN. That functional gives this crystal next to no gap, so the permittivity is a rough one, from a coarse k-mesh that avoids the points of high symmetry. Of two sites it is on the one that is lowest at a charge of −1, by 0.12 eV in PBEsol. Its other charges were started only there, and on another site its levels may differ.", "VASP then ran HSE06 on two of the defect's structures and on the perfect cell, with the atoms held. Those are the states that were stable in r²SCAN or might become so, and the hybrid hasn't tested any other charge. The valence-band top is the perfect cell's highest level, moved by r²SCAN's step from its k-point to the true top, and the gap of 0.1 eV is HSE06's by our DFT code. Spin–orbit coupling is left out, and may narrow that gap by up to a few tenths of an eV. The 4f electrons of Ho are held in the core, so any band edge, level or trapping that they would bring is left out.", "As the Fermi level rises through the gap, the defect's charge goes from 0 to −1. (0/−1) is shallow: no deeper state of its hole was found, and a hydrogen-like model with a calculated band mass of 0.23 free-electron masses binds it by under 0.01 eV. No positive state was found to be stable in the gap.", "Counting from the valence-band top, the study from r²SCAN's energies, in the same gap, has (0/−1) shallow, under 0.01 eV from the valence-band top by a hydrogen-like model.", "At a charge of −1, its 6 nearest Li (at first 2.81 Å away) move about 0.15 Å inwards, and its 6 nearest Sb (at first 3.18 Å away) move about 0.05 Å outwards.", "In HSE06 some of the charge is in a band at a charge of 0, so that state is left out.", "These further numbers aren't settled. A state at a charge of 0 isn't counted, since some of the charge is in a band. If it is counted, then by HSE06's own states, at 0 and −1, (0/−1) lies 0.16 eV inside the valence band. The energy of so spread a hole depends on the cell. At its one k-point, the perfect crystal's highest filled level lies 0.38 eV below the valence-band top, and the hole gains up to 0.11 eV by exchange with itself.", "With so narrow a gap in r²SCAN the bands are far from parabolic, so the band mass is rough, and so is a shallow level's depth.", "In r²SCAN the crystal's bands meet or nearly do, so its step to the valence-band top is rough.", "The remaining notes are on the crystal's structure and ground state.", "The ground state's bands, in r²SCAN, touch or overlap only slightly, and that functional can close a real gap."]}, "run_times": {"this_property": ["Our DFT code, r²SCAN single point, 2 runs (6 atoms): 8 s (100 k-points) and 14 s (384 k-points) on 4 vCPUs (Intel Xeon).", "Our DFT code, HSE06 single point with band energies (6 atoms, 144 k-points, bands at 3 k-points): 39 s on 16 vCPUs (Intel Xeon).", "Our DFT code, r²SCAN single point with band energies (6 atoms, 196 k-points, bands at 4 k-points): 10 s on 4 vCPUs (Intel Xeon).", "Our DFT code, r²SCAN DFPT permittivity and Born charges with their ground state (6 atoms, 75 k-points): 3.1 min on 4 vCPUs (Intel Xeon).", "Our DFT code, r²SCAN DFPT Γ-point phonons with their ground state (6 atoms, 75 k-points): 7.6 min on 4 vCPUs (Intel Xeon).", "pydefect, finite-size charge corrections, 9 runs: 2 s each on 4 vCPUs, summing to 18 s.", "Its runs, timed or not, include those on the perfect crystal, and the semilocal search for the defect's structures."]}}